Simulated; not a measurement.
{"formula": "MoSe2", "space_group": "P6_3/mmc", "property": "a dopant's or impurity's charge states, levels and formation energy", "of": {"defect": "Sc on Mo's site"}, "series": ["Guests on Mo's site in MoSe2 (P6_3/mmc)", "Sc on Mo's site in different crystals"], "results": {"r²SCAN+rVV10": {"method": {"name": "r²SCAN+rVV10 supercell at one k-point, searched from several starting structures in PBEsol, corrected for its size, and set against HSE06's band edges, with the energies of the states that are stable or nearly so from a larger supercell of 114 atoms at four k-points", "program": "VASP 6.6.1 for the supercells and the alignment of the band edges, and our DFT code for the host's permittivities, gap in HSE06 and competing phases, with our own scripts for the search, the relaxations and the size correction", "known_error": "As it's run here, 23 levels of single acceptors were 0.20 eV from measured ones on average, or 48% of their mean depth, and mostly too deep. It gave no value for 1 more, which may be the harder ones. The tests of the method as it's run here weren't blind: the calculation, and our rules for which values count, were refined after results on those cases had been seen, though nothing was fitted to them. With earlier builds and no larger supercell, a blind test missed our pass mark on 15 acceptors, whose depths were 0.20 eV from measured ones on average (75% of the mean depth), and mostly too large. Formation energies were checked only for 8 interstitial 3d metals in Si, and were 0.43 eV (16%) from measured ones on average, and mostly too low.", "formation_energies": "They are VASP's, all lowered by 0.04 eV, which is our DFT code's difference from it on single points at a charge of −1, each with its own elements. That is because VASP's PAW files here are lighter."}, "values": {"host_band_gap_in_HSE06_eV": 1.39, "stable_charges": [0, -1, -2, -3], "transition_levels": [{"charges": "0/-1", "above_valence_band_eV": 0.33, "below_conduction_band_eV": 1.06}, {"charges": "-1/-2", "above_valence_band_eV": 0.7, "below_conduction_band_eV": 0.7}, {"charges": "-2/-3", "above_valence_band_eV": 1.14, "below_conduction_band_eV": 0.25}], "formation_energy_with_fermi_level_at_valence_band_top_eV": {"0": 2.45, "-1": 2.78, "-2": 3.48, "-3": 4.62}, "formation_energy_with_fermi_level_in_mid_gap_eV": 2.09, "growth_for_these_energies": {"favours_the_defect": "most", "chemical_potentials_from_elements_at_0_K_eV": {"Sc": -4.95, "Mo": -2.27}, "in_equilibrium_with": ["elemental Se", "solid Sc₂Se₃ from the Materials Project"]}, "unpaired_electrons": {"0": null, "-1": null, "-2": 1, "-3": 0}, "capture_of_a_carrier": {"charge_before": 0, "captures": "electron", "zero_phonon_line_eV": 1.06, "relaxation_energy_eV": 0.03, "mean_phonon_energy_meV": null, "huang_rhys_factor": null, "classical_barrier_to_nonradiative_capture_eV": null, "emission_peak_if_radiative_eV": 1.04, "emission_width_at_300_K_eV": 0.09}}, "bader_charges": {"method": "Bader's partition of r²SCAN+rVV10's density in our DFT code, on VASP's structures and spins, in units of e. They are usually much smaller than formal charges.", "by_the_cell's_charge": {"0": {"guest": 1.62, "atom_that_it_replaces": 1.07, "nearest_neighbours": [{"element": "Se", "count": 6, "mean_charge": -0.66, "in_the_perfect_crystal": -0.53}]}, "−1": {"guest": 1.61, "atom_that_it_replaces": 1.07, "nearest_neighbours": [{"element": "Se", "count": 6, "mean_charge": -0.69, "in_the_perfect_crystal": -0.53}]}, "−2": {"guest": 1.59, "atom_that_it_replaces": 1.07, "nearest_neighbours": [{"element": "Se", "count": 6, "mean_charge": -0.73, "in_the_perfect_crystal": -0.53}]}, "−3": {"guest": 1.58, "atom_that_it_replaces": 1.07, "nearest_neighbours": [{"element": "Se", "count": 6, "mean_charge": -0.75, "in_the_perfect_crystal": -0.53}]}}}, "second_code": {"method": "Our DFT code repeated the stable states in r²SCAN+rVV10 as single points on VASP's structures and spins, with its own PAW files and its own energies of the elements. It then searched each for a lower electronic state, with the spin free and the atoms held. The structures, the band edges, any change in a larger supercell and any hydrogen-like estimate are taken from the first calculation, so those aren't checked.", "levels_above_valence_band": {"(0/−1)": {"VASP_eV": 0.33, "dft_eV": 0.34, "difference_as_percent_of_the_gap": 0.5}, "(−1/−2)": {"VASP_eV": 0.7, "dft_eV": 0.71, "difference_as_percent_of_the_gap": 0.6}, "(−2/−3)": {"VASP_eV": 1.14, "dft_eV": 1.14, "difference_as_percent_of_the_gap": 0.1}}, "formation_energy_from_the_elements_in_mid_gap": {"VASP_eV": -0.56, "dft_eV": -0.6, "difference_as_percent": -7.2}, "search_by_charge": {"0": "It found no state more than 0.05 eV lower.", "−1": "It found no state more than 0.05 eV lower.", "−2": "It found no state more than 0.05 eV lower.", "−3": "It found no state more than 0.05 eV lower."}}, "g0w0": {"method": "Our DFT code ran G₀W₀ from r²SCAN, without spin–orbit coupling, on the host's own cell, with a k-mesh of 5×5×2, and on the defect's closed shells, with the supercell's 54 sites and one k-point. A closed shell's quasiparticle gives the level with the atoms held, and our own code corrects that for the cell's size, taking its charge as a point. It also adds the change that treating the layers as dielectric slabs makes to r²SCAN+rVV10's level in that cell. VASP's energy of the relaxation that follows is added where an electron leaves, and subtracted where one arrives. A level that takes several electrons at once is the mean of its steps. These levels weren't converged in the cell's size or checked against measurements, and a d or f level can depend strongly on the functional from which G₀W₀ starts.", "host's_gap_eV": 1.3, "levels": {"(−2/−3)": {"r²SCAN+rVV10's_level_as_percent_of_HSE06's_gap": 82, "G₀W₀'s_level_above_its_valence_band_eV": 1.2, "as_percent_of_its_gap": 92, "steps": [{"from_charge": -3, "to_charge": -2, "G₀W₀'s_level_with_the_atoms_held_eV": 1.19, "r²SCAN+rVV10's_relaxation_energy_eV": 0.02, "change_in_a_larger_supercell_eV": -0.01}]}}}}, "HSE06": {"method": {"name": "HSE06 supercell at one k-point, with the atoms relaxed from where r²SCAN+rVV10 left them after a search in PBEsol, and corrected for its size, with r²SCAN+rVV10's changes of energy in a larger supercell of 114 atoms at four k-points", "program": "Our DFT code, after the semilocal runs in VASP 6.6.1, with our own scripts for the search, the relaxations and the size correction", "known_error": "As it's run here, 22 levels of single acceptors were 0.12 eV from measured ones on average, or 29% of their mean depth. It gave no value for 2 more, which may be the harder ones. The tests of the method as it's run here weren't blind: the calculation, and our rules for which values count, were refined after results on those cases had been seen, though nothing was fitted to them."}, "values": {"host_band_gap_eV": 1.41, "stable_charges": [0, -1, -2, -3], "transition_levels": [{"charges": "0/-1", "above_valence_band_eV": 0.26, "below_conduction_band_eV": 1.16}, {"charges": "-1/-2", "above_valence_band_eV": 0.63, "below_conduction_band_eV": 0.78}, {"charges": "-2/-3", "above_valence_band_eV": 1.06, "below_conduction_band_eV": 0.35}], "capture_of_a_carrier": {"charge_before": 0, "captures": "electron", "zero_phonon_line_eV": 1.16, "relaxation_energy_eV": 0.04, "mean_phonon_energy_meV": null, "huang_rhys_factor": null, "classical_barrier_to_nonradiative_capture_eV": null, "emission_peak_if_radiative_eV": 1.12, "emission_width_at_300_K_eV": 0.1}}}, "DD-RSH-CAM": {"method": {"name": "DD-RSH-CAM supercell at one k-point, with the atoms relaxed from where r²SCAN+rVV10 left them after a search in PBEsol, and corrected for its size, with r²SCAN+rVV10's changes of energy in a larger supercell of 114 atoms at four k-points", "program": "Our DFT code, after the semilocal runs in VASP 6.6.1, with our own scripts for the search, the relaxations and the size correction", "known_error": "As it's run here, 20 levels of single acceptors were 0.53 eV from measured ones on average, or 122% of their mean depth, and mostly too deep. We count that as a miss. It gave no value for 4 more, which may be the harder ones. The tests of the method as it's run here weren't blind: the calculation, and our rules for which values count, were refined after results on those cases had been seen, though nothing was fitted to them."}, "values": {"host_band_gap_eV": 1.38, "stable_charges": [0, -1, -2, -3], "transition_levels": [{"charges": "0/-1", "above_valence_band_eV": 0.28, "below_conduction_band_eV": 1.11}, {"charges": "-1/-2", "above_valence_band_eV": 0.65, "below_conduction_band_eV": 0.73}, {"charges": "-2/-3", "above_valence_band_eV": 1.06, "below_conduction_band_eV": 0.32}], "capture_of_a_carrier": {"charge_before": 0, "captures": "electron", "zero_phonon_line_eV": 1.11, "relaxation_energy_eV": 0.03, "mean_phonon_energy_meV": null, "huang_rhys_factor": null, "classical_barrier_to_nonradiative_capture_eV": null, "emission_peak_if_radiative_eV": 1.08, "emission_width_at_300_K_eV": 0.1}}}}, "formation_energy_from_the_elements_in_mid_gap": {"about": "The guest comes from its element at 0 K, and any atom that it replaces returns to its own, so no compound limits their chemical potentials. The Fermi level is in the middle of HSE06's gap, and each method has its own lowest charge there. The elements have r²SCAN's structures and magnetic orders in each method, but for weak moments and moves worth under 0.05 eV, and any change that r²SCAN found in a larger supercell is added in each. Unless it's noted otherwise, the r²SCAN and rev-vdW-DF2 values are VASP's, shifted by our DFT code's difference from it on single points in r²SCAN. The HSE06 value comes from the same code and supercells as its levels, with no dispersion forces. The rev-vdW-DF2 value comes from single points in VASP on r²SCAN's structures and spins, at each charge within 0.5 eV of the lowest in r²SCAN. HSE06's and rev-vdW-DF2's formation energies haven't been checked against measurements. The charge in mid-gap is −1 in r²SCAN+rVV10, −2 in HSE06, −2 in rev-vdW-DF2. HSE06's value rests on elemental Mo and Sc, and a hybrid is poorly suited to a metal with partly filled d bands.", "r²SCAN+rVV10": {"program": "VASP, shifted towards our DFT code", "charge": -1, "energy_eV": -0.6}, "HSE06": {"program": "our DFT code", "charge": -2, "energy_eV": -0.62, "by_charge_with_fermi_level_at_valence_band_top_eV": {"0": -0.1, "−1": 0.16, "−2": 0.79, "−3": 1.85}}, "rev-vdW-DF2": {"program": "VASP, shifted towards our DFT code", "charge": -2, "energy_eV": -0.47}, "agreement": {"on_the_sign": "they agree", "spread_eV": 0.15, "spread_as_percent_of_the_mean_size": 27}}, "explaining_quantities": {"about": "These are for the first supercell, and the charges that came out stable, except those whose energy is only an estimate. Each functional relaxes from the last one's structure, and stops once it's predicted to gain under 8 meV more (16 in r²SCAN, after its first step), so distances may be a few hundredths of an Å off its own minimum, or still the last one's. One k-point can split bonds that should be equal, by as much as 6% for a soft centre in a narrow gap, and so a splitting of that size doesn't show a real distortion. A guest's move off its site may be false too. Orbitals are Kohn–Sham ones at the supercell's one k-point, which misses the band edges, and count from that functional's own valence-band top with no correction for the cell's charge, so they aren't transition levels. The nearest atoms needn't all be bonded.", "host_band_edges_on_r²SCAN+rVV10's_structure_with_the_mean_potentials_aligned": {"r²SCAN+rVV10": {"valence_band_top_eV": 0.0, "conduction_band_bottom_eV": 0.98}, "HSE06": {"valence_band_top_eV": -0.24, "conduction_band_bottom_eV": 1.15}}, "host_static_permittivity_in_r²SCAN_principal_values": [6.8, 16.4, 16.4], "r²SCAN+rVV10": {"moments_and_shares": "within VASP's atomic spheres", "nearest_atoms_of_the_replaced_atom_Å": {"Se": [2.52, 2.52, 2.53, 2.53, 2.53, 2.53]}, "by_charge": {"0": {"is_settled": false, "no_atom_moved_in_this_functional": true, "nearest_atoms_Å": {"Se": [2.6, 2.6, 2.62, 2.62, 2.63, 2.63]}, "guest_off_its_site_Å": 0.0, "largest_move_of_a_host_atom_Å": 0.1, "the_cell's_moment_μB": 3, "moment_on_the_guest_μB": 0.16, "highest_filled_orbital": {"eV": -0.2, "percent_on_the_guest": 4}, "lowest_empty_orbital": {"eV": 0.04, "percent_on_the_guest": 6}}, "-1": {"is_settled": false, "no_atom_moved_in_this_functional": true, "nearest_atoms_Å": {"Se": [2.59, 2.59, 2.62, 2.62, 2.63, 2.63]}, "guest_off_its_site_Å": 0.0, "largest_move_of_a_host_atom_Å": 0.11, "the_cell's_moment_μB": 2, "moment_on_the_guest_μB": 0.11, "highest_filled_orbital": {"eV": 0.12, "percent_on_the_guest": 7}, "lowest_empty_orbital": {"eV": 0.4, "percent_on_the_guest": 7}}, "-2": {"no_atom_moved_in_this_functional": true, "nearest_atoms_Å": {"Se": [2.6, 2.6, 2.61, 2.62, 2.62, 2.62]}, "guest_off_its_site_Å": 0.02, "largest_move_of_a_host_atom_Å": 0.1, "the_cell's_moment_μB": 1, "moment_on_the_guest_μB": 0.06, "highest_filled_orbital": {"eV": 0.48, "percent_on_the_guest": 8}, "lowest_empty_orbital": {"eV": 0.7, "percent_on_the_guest": 8}}, "-3": {"no_atom_moved_in_this_functional": true, "nearest_atoms_Å": {"Se": [2.59, 2.6, 2.62, 2.62, 2.62, 2.63]}, "guest_off_its_site_Å": 0.01, "largest_move_of_a_host_atom_Å": 0.1, "the_cell's_moment_μB": 0, "highest_filled_orbital": {"eV": 0.78, "percent_on_the_guest": 7}, "lowest_empty_orbital": {"eV": 1.17, "percent_on_the_guest": 0}}}}, "HSE06": {"moments_and_shares": "Hirshfeld's and Voronoi's, in our DFT code", "nearest_atoms_of_the_replaced_atom_Å": {"Se": [2.51, 2.51, 2.51, 2.51, 2.52, 2.52]}, "by_charge": {"0": {"nearest_atoms_Å": {"Se": [2.6, 2.6, 2.61, 2.61, 2.62, 2.62]}, "guest_off_its_site_Å": 0.01, "largest_move_of_a_host_atom_Å": 0.11, "the_cell's_moment_μB": 3, "moment_on_the_guest_μB": 0.2, "highest_filled_orbital": {"eV": -0.27, "percent_on_the_guest": 2}, "lowest_empty_orbital": {"eV": 0.41, "percent_on_the_guest": 6}}, "-1": {"nearest_atoms_Å": {"Se": [2.59, 2.59, 2.61, 2.61, 2.63, 2.63]}, "guest_off_its_site_Å": 0.02, "largest_move_of_a_host_atom_Å": 0.11, "the_cell's_moment_μB": 2, "moment_on_the_guest_μB": 0.13, "highest_filled_orbital": {"eV": 0.09, "percent_on_the_guest": 7}, "lowest_empty_orbital": {"eV": 0.88, "percent_on_the_guest": 7}}, "-2": {"nearest_atoms_Å": {"Se": [2.6, 2.6, 2.61, 2.61, 2.61, 2.61]}, "guest_off_its_site_Å": 0.02, "largest_move_of_a_host_atom_Å": 0.1, "the_cell's_moment_μB": 1, "moment_on_the_guest_μB": 0.06, "highest_filled_orbital": {"eV": 0.53, "percent_on_the_guest": 8}, "lowest_empty_orbital": {"eV": 1.24, "percent_on_the_guest": 8}}, "-3": {"nearest_atoms_Å": {"Se": [2.59, 2.59, 2.6, 2.6, 2.61, 2.61]}, "guest_off_its_site_Å": 0.01, "largest_move_of_a_host_atom_Å": 0.09, "the_cell's_moment_μB": 0, "highest_filled_orbital": {"eV": 0.88, "percent_on_the_guest": 8}, "lowest_empty_orbital": {"eV": 1.51, "percent_on_the_guest": 0}}}}, "DD-RSH-CAM": {"moments_and_shares": "Hirshfeld's and Voronoi's, in our DFT code", "nearest_atoms_of_the_replaced_atom_Å": {"Se": [2.51, 2.51, 2.52, 2.52, 2.52, 2.52]}, "by_charge": {"0": {"nearest_atoms_Å": {"Se": [2.6, 2.6, 2.62, 2.62, 2.62, 2.62]}, "guest_off_its_site_Å": 0.01, "largest_move_of_a_host_atom_Å": 0.11, "the_cell's_moment_μB": 3, "moment_on_the_guest_μB": 0.19, "highest_filled_orbital": {"eV": -0.26, "percent_on_the_guest": 2}, "lowest_empty_orbital": {"eV": 0.43, "percent_on_the_guest": 6}}, "-1": {"nearest_atoms_Å": {"Se": [2.59, 2.59, 2.61, 2.61, 2.63, 2.63]}, "guest_off_its_site_Å": 0.01, "largest_move_of_a_host_atom_Å": 0.12, "the_cell's_moment_μB": 2, "moment_on_the_guest_μB": 0.12, "highest_filled_orbital": {"eV": 0.09, "percent_on_the_guest": 7}, "lowest_empty_orbital": {"eV": 0.87, "percent_on_the_guest": 7}}, "-2": {"nearest_atoms_Å": {"Se": [2.6, 2.61, 2.61, 2.61, 2.62, 2.62]}, "guest_off_its_site_Å": 0.03, "largest_move_of_a_host_atom_Å": 0.11, "the_cell's_moment_μB": 1, "moment_on_the_guest_μB": 0.06, "highest_filled_orbital": {"eV": 0.51, "percent_on_the_guest": 8}, "lowest_empty_orbital": {"eV": 1.23, "percent_on_the_guest": 7}}, "-3": {"nearest_atoms_Å": {"Se": [2.59, 2.59, 2.61, 2.61, 2.61, 2.61]}, "guest_off_its_site_Å": 0.01, "largest_move_of_a_host_atom_Å": 0.09, "the_cell's_moment_μB": 0, "highest_filled_orbital": {"eV": 0.83, "percent_on_the_guest": 7}, "lowest_empty_orbital": {"eV": 1.51, "percent_on_the_guest": 0}}}}}, "structure": {"host": {"relaxed_in": "r²SCAN+rVV10", "relaxed_by": "our DFT code", "cell": {"a": 3.305, "c": 13.093}, "sites": [["Mo", "2c", "1/3", "2/3", 0.25], ["Se", "4f", "1/3", "2/3", 0.6234]], "starting_structure": "a calculated one from the Materials Project"}, "defect_in_r²SCAN+rVV10": {"supercell_vectors_Å": [[9.916, 0.0, 0.0], [4.958, 8.588, 0.0], [0.0, 0.0, 13.093]], "the_16_nearest_atoms_from_the_guest_by_charge_Å": {"0, not settled": [["Se", -1.71, -0.99, 1.69], ["Se", -1.71, -0.99, -1.69], ["Se", 1.73, -1.0, -1.69], ["Se", 1.74, -1.0, 1.69], ["Se", 0.0, 2.01, 1.69], ["Se", 0.0, 2.01, -1.69], ["Mo", -3.36, -0.02, 0.0], ["Mo", -1.7, -2.89, 0.0], ["Mo", 3.36, -0.03, 0.0], ["Mo", 1.65, 2.93, 0.0], ["Mo", 1.71, -2.9, 0.0], ["Mo", -1.66, 2.93, 0.0], ["Se", 0.01, -3.8, 1.64], ["Se", 0.01, -3.8, -1.64], ["Se", -3.29, 1.91, 1.64], ["Se", 3.3, 1.91, 1.64]], "-1, not settled": [["Se", -1.7, -0.99, 1.69], ["Se", -1.7, -0.98, -1.69], ["Se", 0.01, 2.0, 1.69], ["Se", 0.01, 2.01, -1.69], ["Se", 1.75, -1.01, 1.68], ["Se", 1.75, -1.01, -1.68], ["Mo", -3.34, 0.01, 0.0], ["Mo", -1.7, -2.88, 0.0], ["Mo", -1.67, 2.9, 0.0], ["Mo", 1.63, 2.94, 0.0], ["Mo", 3.37, -0.04, 0.0], ["Mo", 1.73, -2.92, 0.0], ["Se", 0.01, -3.79, 1.64], ["Se", 0.01, -3.79, -1.64], ["Se", 3.29, 1.9, 1.63], ["Se", 3.29, 1.9, -1.63]], "-2": [["Se", -1.71, -0.98, -1.69], ["Se", -1.71, -0.99, 1.69], ["Se", 1.74, -0.99, -1.68], ["Se", 1.74, -0.99, 1.68], ["Se", 0.01, 2.01, 1.68], ["Se", 0.01, 2.01, -1.68], ["Mo", -3.35, -0.01, 0.0], ["Mo", -1.69, -2.89, 0.0], ["Mo", 1.72, -2.88, 0.0], ["Mo", 3.36, -0.01, 0.0], ["Mo", -1.64, 2.93, 0.0], ["Mo", 1.66, 2.92, 0.0], ["Se", 0.02, -3.79, 1.64], ["Se", 0.02, -3.79, -1.64], ["Se", -3.28, 1.92, 1.64], ["Se", -3.28, 1.92, -1.64]], "-3": [["Se", -1.71, -0.98, -1.69], ["Se", -1.71, -0.98, 1.7], ["Se", 1.73, -0.99, 1.7], ["Se", 1.73, -0.99, -1.7], ["Se", 0.01, 2.0, 1.7], ["Se", 0.01, 2.0, -1.7], ["Mo", 1.7, -2.88, 0.0], ["Mo", -1.64, 2.91, 0.0], ["Mo", -1.69, -2.9, 0.0], ["Mo", -3.36, -0.02, 0.0], ["Mo", 1.65, 2.93, 0.0], ["Mo", 3.37, -0.04, 0.0], ["Se", 0.01, -3.8, -1.64], ["Se", -3.29, 1.92, 1.64], ["Se", 0.01, -3.8, 1.64], ["Se", -3.29, 1.91, -1.64]]}}}, "notes": {"on all the methods": ["Charges from +1 to −3 were calculated, in a supercell of 54 atoms whose images lie 9.9 Å apart. There, at one mean-value k-point, away from Γ, VASP relaxed 42 defect structures with PBEsol, and then, with r²SCAN+rVV10, the best at each charge that the defect held. A relaxation stops, often at its first step in the second functional, once it is predicted to gain under 4 meV more in the first or 8 meV in the second (16 after its first step), and that gain is counted. One that runs out of steps may have up to 50 meV left. The size correction (after Kumagai and Oba) uses a static permittivity of 6.8 to 16.4 by axis. That correction takes the crystal as uniform, and served for the search's comparisons of sites, structures and spins in PBEsol and r²SCAN+rVV10, and for relaxation energies. For the formation energies and levels it was then replaced, in each functional and supercell, by a like correction for a Gaussian charge in a stack of dielectric slabs, one for each layer, with 0.6 Å of vacuum between them and the same overall permittivities. That includes a dipole across the nearest gap between layers, whose size was matched to the far atoms' potentials. None of the tests against measurements used the slabs. Of the structures in PBEsol, 20 began from random distortions, at charges of +1, 0, −1, −2 and −3. Where PBEsol left other forms near the best there, the lowest few were relaxed in r²SCAN+rVV10 too. That stage found no clearly lower state that is counted.", "Only the nearest neighbours are listed, so longer bonds may be left out.", "Every value leaves out spin–orbit coupling, which in r²SCAN+rVV10 hardly changes the host's gap.", "The host was relaxed with its symmetry kept. On a coarser k-mesh that both codes took, VASP's gap with the supercell's PAW files differs from our DFT code's in HSE06 by −0.001 eV (−0.1%), and in DD-RSH-CAM by +0.014 eV (+1.0%).", "DD-RSH-CAM's share of exact exchange comes from the electronic permittivity in r²SCAN, and wasn't made self-consistent. Fitted to the screening in the random-phase approximation on r²SCAN's bands, its inverse range is 1.35 Å⁻¹.", "The search can still miss a lower structure. In 91 settled defects of a random sample, twelve further random starting structures at each charge that they held lowered the least energy at some Fermi level by over 0.1 eV in 11, in r²SCAN's first supercell. The median of those falls was 0.4 eV (17% of the gap), and the largest 1.9 eV. Counting unstable charges too, 27 of 424 states fell by over 0.1 eV. This record's values include no such further random structures.", "To scale any error here, 0.1 eV is 7.2% of this crystal's gap in HSE06. The tests and other runs of ours that the methods' notes cite mostly used earlier builds of the programs."], "on r²SCAN+rVV10": ["Aligned by the mean electrostatic potential, HSE06's valence-band top lies 0.24 eV below r²SCAN+rVV10's, and its conduction-band bottom 0.18 eV above r²SCAN+rVV10's, whose gap is 0.98 eV with the supercell's settings. Unless it is said below, a deep level stays put while those edges move, so its depth changes by that edge's shift.", "With r²SCAN+rVV10, VASP also relaxed the states that are stable or nearly so in a larger supercell, of 114 atoms whose images lie 14.4 Å apart, and corrected them likewise. That changed their energies by −0.09 eV at +1, −0.08 eV at 0, −0.10 eV at −1, −0.14 eV at −2 and −0.16 eV at −3. In that cell they and the perfect crystal were last relaxed with four k-points in place of one, which by itself changed their energies by up to 0.02 eV. But at +1 the run with four can't be used, as it didn't finish, moved the far atoms too or brought one of the defect's levels into a band. So the energy there is less sure, and takes that change from the nearest charge that has its own. The results include those changes, while the structures and the relaxation that follows a capture are the first cell's. Any other charge takes the change of the nearest one that was repeated. Counting from the valence-band top, the first cell alone gave (0/−1) at 0.35 eV; (−1/−2) at 0.74 eV; (−2/−3) at 1.15 eV. A still larger cell might move the formation energy by up to as much again, either way.", "No positive state was found to be stable in the gap (though the crossing (+1/0) lies only 0.11 eV inside the valence band).", "At a charge of −1, with two unpaired electrons and 71% of the atoms' spin on four Mo, it has 6 Se at 2.59 to 2.63 Å, where Mo had 6 Se at 2.53 Å. At a charge of 0, with three unpaired electrons and 84% of the atoms' spin on six Mo, it has 6 Se at 2.62 Å, where Mo had 6 Se at 2.53 Å. At a charge of −2, with one unpaired electron and 78% of the atoms' spin on six Mo, it has 6 Se at 2.61 Å, where Mo had 6 Se at 2.53 Å. At a charge of −3, it has 6 Se at 2.59 to 2.63 Å, where Mo had 6 Se at 2.53 Å.", "At a charge of 0 the defect can capture an electron from the conduction-band bottom, which frees 1.06 eV. The atoms then move, by 0.8 amu^½ Å in mass-weighted distance, and give 0.03 eV to phonons, so the emission peaks at 1.04 eV. They relax too little within the cell for the phonons' energy to be told from noise, but by a classical estimate the band is 0.09 eV wide at half its height at 300 K. As it came, that energy is 28 meV, for a Huang–Rhys factor of 0.9, which is only for information. The two states' parabolas cross 10.4 eV up, which is the classical barrier to capture without light. Any error in HSE06's gap passes into these energies. With so little relaxation the barrier can't be told from noise either. In our tests of an earlier version of this method in GaN, emission peaks were 0.15 to 0.9 eV too low, or 4 to 26% of its gap.", "Each layer's mean position in its plane was held, since in a supercell one defect can make whole layers slide, as it couldn't in a large crystal. Where Sc has a partly filled d or f shell, its levels are less sure, since r²SCAN misplaces such a shell. The spin isn't settled, since in the first supercell, with one unpaired electron the charge of 0 lies only about 0.05 eV higher than with three; and with no unpaired electrons the charge of −1 lies only about 0.04 eV higher than with two. That near the conduction-band bottom, and at so high a charge, (−2/−3) may not lie in the gap at all, given the error of the correction for the cell's size.", "These numbers aren't settled, and are only for information. With the Fermi level at the valence-band top, the formation energy came out at 2.57 eV at a charge of +1.", "The chemical potentials rest on energies at 0 K in r²SCAN+rVV10, by our DFT code, of the elements, the host and any competing phases, each relaxed within its symmetry and searched for lower magnetic states in small cells. Those phases were picked from lists of known and predicted crystals by earlier calculations and learned potentials' estimates, so one may have been missed. Unmeasured cells that seem to be only the host with a little of the guest weren't counted."], "on HSE06": ["Our DFT code then relaxed the perfect cell and eight of the defect's structures in HSE06, on the same lattice but without dispersion forces. The perfect cell's atoms moved by up to 0.02 Å, which gained 0.16 eV, and the defect's structures were given the same moves beforehand. The valence-band top and the gap of 1.41 eV are HSE06's by our DFT code for the crystal's own cell, whose atoms were relaxed likewise, but on a k-mesh and with its symmetry kept. That widened the gap by 0.02 eV.", "At each structure's end our DFT code searched for a lower electronic state, with the net spin free. The atoms were held in that search, so it can miss a state that is lower only once they have moved. At a charge of +1 it found a state 0.07 eV lower, with a net moment of 0.0 μB, which isn't counted, since a carrier is in a band or a wide orbital there, which gains too much by exchange with itself in so small a cell.", "With r²SCAN+rVV10, VASP also relaxed the states that are stable or nearly so in a larger supercell, of 114 atoms whose images lie 14.4 Å apart, and corrected them likewise. That changed their energies by −0.09 eV at +1, −0.08 eV at 0, −0.10 eV at −1, −0.14 eV at −2 and −0.16 eV at −3. In that cell they and the perfect crystal were last relaxed with four k-points in place of one, which by itself changed their energies by up to 0.02 eV. But at +1 the run with four can't be used, as it didn't finish, moved the far atoms too or brought one of the defect's levels into a band. So the energy there is less sure, and takes that change from the nearest charge that has its own. HSE06 wasn't run in that cell, and its energies at those charges are given the same changes. Any other charge takes the change of the nearest one that was repeated.", "As the Fermi level rises through the gap, the defect's charge goes from 0 to −1, then −2, then −3. (0/−1) lies 0.26 eV above the valence-band top and 1.16 eV below the conduction-band bottom. (−1/−2) lies 0.63 eV above the valence-band top and 0.78 eV below the conduction-band bottom. (−2/−3) lies 1.06 eV above the valence-band top and 0.35 eV below the conduction-band bottom. No positive state was found to be stable in the gap (though the crossing (+1/0) lies only 0.35 eV inside the valence band).", "Counting from the valence-band top, the study from r²SCAN+rVV10's energies, in HSE06's gap of 1.39 eV on r²SCAN's structure, has (0/−1) at 0.33 eV; (−1/−2) at 0.70 eV; (−2/−3) at 1.14 eV.", "At a charge of −1, with two unpaired electrons and 69% of the atoms' spin on four Mo, it has 6 Se at 2.59 to 2.63 Å, where Mo had 6 Se at 2.51 Å. At a charge of 0, with three unpaired electrons and 84% of the atoms' spin on six Mo and one Sc, it has 6 Se at 2.61 Å, where Mo had 6 Se at 2.51 Å. At a charge of −2, with one unpaired electron and 71% of the atoms' spin on three Mo, it has 6 Se at 2.61 Å, where Mo had 6 Se at 2.51 Å. At a charge of −3, it has 6 Se at 2.60 Å, where Mo had 6 Se at 2.51 Å.", "The defect's own relaxation in HSE06 gained 0.01 eV at +1, 0.01 eV at 0, 0.01 eV at −1, 0.03 eV at −2 and 0.01 eV at −3.", "At a charge of 0 the defect can capture an electron from the conduction-band bottom, which frees 1.16 eV. The atoms then move, by 1.1 amu^½ Å in mass-weighted distance, and give 0.04 eV to phonons, so the emission peaks at 1.12 eV. They relax too little within the cell for the phonons' energy to be told from noise, but by a classical estimate the band is 0.10 eV wide at half its height at 300 K. As it came, that energy is 27 meV, for a Huang–Rhys factor of 1.4, which is only for information. The two states' parabolas cross 8.3 eV up, which is the classical barrier to capture without light. Any error in HSE06's gap passes into these energies. With so little relaxation the barrier can't be told from noise either. This hybrid's light, as it's calculated here, wasn't checked against measurement.", "Each layer's mean position in its plane was held, since in a supercell one defect can make whole layers slide, as it couldn't in a large crystal. Where Sc has a partly filled d or f shell, its levels are less sure, since its starting structures and spins come from semilocal functionals, and a hybrid too can misplace such a shell."], "on DD-RSH-CAM": ["Our DFT code then relaxed the perfect cell and eight of the defect's structures in DD-RSH-CAM, on the same lattice but without dispersion forces. The perfect cell's atoms moved by up to 0.02 Å, which gained 0.14 eV, and the defect's structures were given the same moves beforehand. The valence-band top and the gap of 1.38 eV are DD-RSH-CAM's by our DFT code for the crystal's own cell, whose atoms were relaxed likewise, but on a k-mesh and with its symmetry kept. That widened the gap by 0.02 eV. DD-RSH-CAM's share of exact exchange falls from 100% at short range to 8% at long range, which is the inverse of the crystal's electronic permittivity, and is half way between at 0.4 Å. Where a band edge is made of d levels whose shell isn't full, DD-RSH-CAM's gap can be far too wide: by 1 to 3 eV in the monoxides from MnO to NiO (Liu et al., 2020, J. Phys.: Condens. Matter 32, 015502). In our tests it is 0.7 eV too wide in TiO₂, whose shell is empty, and in LiCoO₂, whose cobalt has no moment, it is 6.5 eV where HSE06 gives 4.2.", "At each structure's end our DFT code searched for a lower electronic state, with the net spin free. The atoms were held in that search, so it can miss a state that is lower only once they have moved. At a charge of +1 it found a state 0.07 eV lower, with a net moment of 0.0 μB, which isn't counted, since a carrier is in a band or a wide orbital there, which gains too much by exchange with itself in so small a cell.", "With r²SCAN+rVV10, VASP also relaxed the states that are stable or nearly so in a larger supercell, of 114 atoms whose images lie 14.4 Å apart, and corrected them likewise. That changed their energies by −0.09 eV at +1, −0.08 eV at 0, −0.10 eV at −1, −0.14 eV at −2 and −0.16 eV at −3. In that cell they and the perfect crystal were last relaxed with four k-points in place of one, which by itself changed their energies by up to 0.02 eV. But at +1 the run with four can't be used, as it didn't finish, moved the far atoms too or brought one of the defect's levels into a band. So the energy there is less sure, and takes that change from the nearest charge that has its own. DD-RSH-CAM wasn't run in that cell, and its energies at those charges are given the same changes. Any other charge takes the change of the nearest one that was repeated.", "As the Fermi level rises through the gap, the defect's charge goes from 0 to −1, then −2, then −3. (0/−1) lies 0.28 eV above the valence-band top and 1.11 eV below the conduction-band bottom. (−1/−2) lies 0.65 eV above the valence-band top and 0.73 eV below the conduction-band bottom. (−2/−3) lies 1.06 eV above the valence-band top and 0.32 eV below the conduction-band bottom. No positive state was found to be stable in the gap (though the crossing (+1/0) lies only 0.31 eV inside the valence band).", "Counting from the valence-band top, the study from r²SCAN+rVV10's energies, in HSE06's gap of 1.4 eV, has (0/−1) at 0.33 eV; (−1/−2) at 0.70 eV; (−2/−3) at 1.14 eV. That puts (0/−1) 1.06 eV, (−1/−2) 0.69 eV and (−2/−3) 0.25 eV below HSE06's conduction-band bottom.", "At a charge of −1, with two unpaired electrons and 69% of the atoms' spin on four Mo, it has 6 Se at 2.59 to 2.63 Å, where Mo had 6 Se at 2.51 Å. At a charge of 0, with three unpaired electrons and 85% of the atoms' spin on six Mo and one Sc, it has 6 Se at 2.61 Å, where Mo had 6 Se at 2.51 Å. At a charge of −2, with one unpaired electron and 68% of the atoms' spin on three Mo, it has 6 Se at 2.61 Å, where Mo had 6 Se at 2.51 Å. At a charge of −3, it has 6 Se at 2.60 Å, where Mo had 6 Se at 2.51 Å.", "The defect's own relaxation in DD-RSH-CAM gained 0.01 eV at +1, 0.01 eV at 0, 0.01 eV at −1, 0.02 eV at −2 and 0.01 eV at −3.", "At a charge of 0 the defect can capture an electron from the conduction-band bottom, which frees 1.11 eV. The atoms then move, by 1.0 amu^½ Å in mass-weighted distance, and give 0.03 eV to phonons, so the emission peaks at 1.08 eV. They relax too little within the cell for the phonons' energy to be told from noise, but by a classical estimate the band is 0.10 eV wide at half its height at 300 K. As it came, that energy is 27 meV, for a Huang–Rhys factor of 1.2, which is only for information. The two states' parabolas cross 8.7 eV up, which is the classical barrier to capture without light. Any error in DD-RSH-CAM's gap passes into these energies. With so little relaxation the barrier can't be told from noise either. This hybrid's light, as it's calculated here, wasn't checked against measurement.", "Each layer's mean position in its plane was held, since in a supercell one defect can make whole layers slide, as it couldn't in a large crystal. Where Sc has a partly filled d or f shell, its levels are less sure, since its starting structures and spins come from semilocal functionals, and a hybrid too can misplace such a shell."]}, "run_times": ["HSE06 single point, with a search for lower states, in our DFT code, 2 runs (54 atoms): 351 to 1,100 s each on 8 vCPUs (AMD EPYC, Intel Xeon).", "HSE06 relaxation, with a search for lower states, in our DFT code, 9 runs (54 atoms): 194 to 2,757 s each on 8 vCPUs (AMD EPYC, Intel Xeon).", "HSE06 band edges of the host in our DFT code (6 atoms): 7 s on 16 vCPUs (AMD EPYC).", "HSE06 relaxation of the host's own cell in our DFT code (6 atoms): 10 s on 8 vCPUs (AMD EPYC).", "HSE06 band edges of the host in our DFT code (6 atoms): 25 s on 8 vCPUs (Intel Xeon).", "DD-RSH-CAM single point, with a search for lower states, in our DFT code, 2 runs (54 atoms): 367 to 1,104 s each on 8 vCPUs (AMD EPYC, Intel Xeon).", "DD-RSH-CAM relaxation, with a search for lower states, in our DFT code, 9 runs (54 atoms): 278 to 4,007 s each on 8 vCPUs (AMD EPYC, Intel Xeon).", "DD-RSH-CAM band edges of the host in our DFT code (6 atoms): 7 s on 16 vCPUs (AMD EPYC).", "DD-RSH-CAM relaxation of the host's own cell in our DFT code (6 atoms): 13 s on 8 vCPUs (AMD EPYC).", "DD-RSH-CAM band edges of the host in our DFT code (6 atoms): 30 s on 8 vCPUs (Intel Xeon).", "HSE06 single point of a reference in our DFT code, 2 runs (1 to 2 atoms): 11 to 18 s each on 8 vCPUs (AMD EPYC).", "r²SCAN+rVV10 single point, with a search for lower states, in our DFT code, 5 runs (54 atoms): 124 to 687 s each on 8 vCPUs (AMD EPYC, Intel Xeon).", "r²SCAN+rVV10 single point of a reference in our DFT code, 2 runs (1 to 2 atoms): 4 to 8 s each on 8 vCPUs (AMD EPYC).", "G₀W₀ of the host in our DFT code (6 atoms): 16 s on 16 vCPUs (AMD EPYC).", "G₀W₀ of a doped supercell in our DFT code (54 atoms): 106 s on 16 vCPUs (AMD EPYC)."]}